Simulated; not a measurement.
{"formula": "BeGeSb2", "space_group": "I-42d", "property": "Seebeck coefficient against doping and temperature", "of": {"carriers": "holes"}, "method": {"name": "Boltzmann equation at a constant relaxation time, on r²SCAN's bands with spin–orbit coupling and without rVV10", "program": "The DFT code and BoltzTraP2 26.3.1", "known_error": "In our tests on six undoped semimetals at 300 K, it had the wrong sign in four, and missed the measured coefficients by 9 to 177 μV/K. In later tests with the DFT code on ScAs and WSi₂, whose bands overlap by over 1 eV, it had the right signs, and missed their small coefficients by up to 7 μV/K. In our tests on 18 doped crystals with gaps under 1 eV in r²SCAN, it missed 76 measured coefficients by 24 μV/K in the median, and nine in ten by under 100."}, "notes": ["BoltzTraP2 interpolated the bands from 238 k-points that symmetry leaves distinct, and misses further points near the edges by about 2 meV.", "The undoped values hang on the gap, and the coefficient above all on the assumption that electrons and holes have the same relaxation time.", "Each mass is that of one parabolic band with as many holes and the same conductivity or Seebeck coefficient. Those are of the holes alone, and count the undoped crystal's own among them.", "The values without an axis are for grains of all orientations side by side.", "While one sign of carrier conducts, the coefficient depends on how the relaxation time changes with energy, and not on its length. The second set of values has scattering in proportion to the density of states, which in doped crystals missed measurements by more, nearly always falling short, and sometimes had the wrong sign.", "Doping only moves the Fermi level in the static crystal's bands, which is crude at 10²¹ per cm³. Phonon drag and polarons are left out, and whether the crystal can be so doped or so heated isn't calculated.", "The remaining notes are on the crystal's structure and ground state.", "With spin–orbit coupling a gap in r²SCAN+rVV10 is usually too narrow, so it needn't be nearer the real one than the gap without."], "caution": "Some of these results are doubtful; see the notes after them.", "values": {"net_doping_per_cm3": [1e+18, 1e+19, 1e+20, 1e+21], "seebeck_coefficient_microvolt_per_K": {"300 K": [50, 150, 65, null], "600 K": [32, 84, 120, null], "900 K": [26, 51, 143, null]}, "seebeck_coefficient_with_scattering_by_density_of_states_microvolt_per_K": {"300 K": [55, 95, 28, null], "600 K": [39, 62, 59, null], "900 K": [35, 45, 72, null]}, "seebeck_coefficient_by_axis_microvolt_per_K": {"a": {"300 K": [25, 143, 65, null], "600 K": [8, 64, 119, null], "900 K": [4, 30, 138, null]}, "c": {"300 K": [116, 164, 65, null], "600 K": [97, 134, 122, null], "900 K": [89, 109, 154, null]}}, "conductivity_over_relaxation_time_1e18_per_ohm_m_s": {"300 K": [0.69, 1.3, 9.6, null], "600 K": [2.5, 2.7, 9.3, null], "900 K": [5.1, 5.2, 9.8, null]}, "conductivity_over_relaxation_time_by_axis_1e18_per_ohm_m_s": {"a": {"300 K": [0.76, 1.3, 9.8, null], "600 K": [2.7, 2.9, 9.5, null], "900 K": [5.6, 5.7, 10, null]}, "c": {"300 K": [0.57, 1.2, 9.3, null], "600 K": [2.0, 2.3, 9.0, null], "900 K": [4.1, 4.3, 9.3, null]}}, "undoped_seebeck_coefficient_microvolt_per_K": {"300 K": 22, "600 K": 25, "900 K": 23}, "undoped_seebeck_coefficient_with_scattering_by_density_of_states_microvolt_per_K": {"300 K": 42, "600 K": 35, "900 K": 34}, "undoped_seebeck_coefficient_by_axis_microvolt_per_K": {"a": {"300 K": -4, "600 K": 1, "900 K": 1}, "c": {"300 K": 95, "600 K": 92, "900 K": 86}}, "undoped_conductivity_over_relaxation_time_1e18_per_ohm_m_s": {"300 K": 0.68, "600 K": 2.5, "900 K": 5.1}, "undoped_conductivity_over_relaxation_time_by_axis_1e18_per_ohm_m_s": {"a": {"300 K": 0.75, "600 K": 2.7, "900 K": 5.6}, "c": {"300 K": 0.53, "600 K": 1.9, "900 K": 4.1}}, "undoped_carriers_of_each_sign_per_cm3": {"300 K": 3.4e+18, "600 K": 1.4e+19, "900 K": 3.1e+19}, "fermi_level_below_the_valence_band_top_eV": {"300 K": [0.01, 0.04, 0.18, null], "600 K": [0.01, 0.03, 0.17, null], "900 K": [0.01, 0.02, 0.14, null]}, "conductivity_mass_in_electron_masses": {"300 K": [0.25, 0.26, 0.29, null], "600 K": [0.28, 0.28, 0.31, null], "900 K": [0.31, 0.31, 0.32, null]}, "seebeck_mass_in_electron_masses": {"300 K": [0.39, 0.41, 0.48, null], "600 K": [0.45, 0.46, 0.51, null], "900 K": [0.51, 0.52, 0.56, null]}, "highest_power_factor_over_relaxation_time_1e10_W_per_m_K2_s": {"300 K": 4.3, "600 K": 17, "900 K": 36}, "doping_at_that_power_factor_per_cm3": {"300 K": 4e+19, "600 K": 8e+20, "900 K": 8e+20}, "seebeck_coefficient_at_that_power_factor_microvolt_per_K": {"300 K": 104, "600 K": 55, "900 K": 78}, "with_a_coefficient_of_at_least_100_microvolt_per_K": {"highest_power_factor_over_relaxation_time_1e10_W_per_m_K2_s": {"600 K": 15, "900 K": 33}, "doping_at_that_power_factor_per_cm3": {"600 K": 2e+20, "900 K": 4e+20}, "seebeck_coefficient_at_that_power_factor_microvolt_per_K": {"600 K": 100, "900 K": 100}}, "gap_of_these_bands_eV": 0.02}, "structure": {"cell": {"a": 5.845, "c": 11.744}, "sites": [["Be", "4a", 0, 0, 0], ["Ge", "4b", 0, 0, 0.5], ["Sb", "8d", 0.22, 0.25, 0.125]], "relaxed_in": "r²SCAN+rVV10", "starting_structure": "a calculated one from the Alexandria database"}, "ground_state": {"method": "r²SCAN+rVV10", "program": "dft", "energy_above_hull_meV_per_atom": 15, "magnetic_order": "none"}, "notes_on_the_results": {"notes": ["The undoped crystal's own electrons and holes change the coefficient by 10 μV/K or more up to 10¹⁹ per cm³ at 300 K, up to 10¹⁹ at 600 K and up to 10²⁰ at 900 K, and the second set's often at heavier doping and lower temperature too. Those values hang on the gap, and on giving electrons and holes the same relaxation time. r²SCAN usually makes a gap too narrow. HSE06 gives these bands a gap of 0.36 eV.", "The bands have a gap of 0.02 eV, against a gap of 0.20 eV without spin–orbit coupling. A narrow gap or an overlap can change much with the method, and these results with it.", "Within 0.3 eV of their top, the valence bands have maxima at Γ (one valley) and at Γ (one valley, 0.03 eV lower).", "A null Seebeck coefficient at one doping is where the Fermi level would lie over 0.5 eV beyond the gap, which wasn't calculated.", "The highest power factor is sought among the dopings of 10¹⁷ to 10²¹ per cm³ that give the coefficient the carriers' own sign, and leave the Fermi level within 0.5 eV of the gap. At 600 and 900 K it is still rising at one of those limits. At 600 and 900 K its coefficient is under 100 μV/K in size, so the carriers' own conduction of heat would leave a poor thermoelectric.", "The remaining notes are on the crystal's structure and ground state.", "In r²SCAN+rVV10, a gap as narrow as this crystal's is often half the real one, or less."]}, "run_times": {"this_property": ["r²SCAN single point, 2 runs (8 atoms): 8 s (75 k-points) and 10 s (200 k-points) on 4 vCPUs (AMD EPYC).", "r²SCAN single point with band energies, 3 runs (8 atoms, 147 k-points): from 7 s (bands at 6 k-points) to 15 s (bands at 70 k-points) on 4 vCPUs (AMD EPYC), summing to 34 s.", "r²SCAN+SOC single point with band energies, 4 runs (8 atoms, 5×5×5 k-mesh): from 11 s (bands at 27 k-points) to 27 s (bands at 105 k-points) on 16 vCPUs (AMD EPYC), summing to 75 s.", "BoltzTraP2, band interpolation and Boltzmann transport (8 atoms, 14 bands, 238 irreducible k-points): 10 s on 4 vCPUs (AMD EPYC).", "BoltzTraP2, band interpolation and search for valleys (8 atoms, 14 bands, 238 irreducible k-points): 9 s on 4 vCPUs (AMD EPYC).", "Together these used 25 vCPU-minutes."]}}